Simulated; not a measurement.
{"formula": "Ca2BiZnO5", "space_group": "Cmc2_1", "property": "electric field gradients and quadrupole couplings", "method": {"name": "r²SCAN", "program": "dft", "known_error": "In our tests on 74 crystals, none a known magnet or with a U, 83 quadrupole couplings lay typically 10% from the measured ones, but small ones can be far off, and in four salts with nearly degenerate d orbitals Fe's Mössbauer splittings were mostly 1.6 to 3 times too large."}, "notes": ["The gradients are for atoms at rest. Vzz is the tensor's principal value of largest size. A coupling is the size of eQVzz/h, for the isotope's tabulated quadrupole moment Q (Stone, IAEA, INDC(NDS)-0833, 2021, and for Bi arXiv:2503.19488). A site's number counts its element's sites in the structure's order. The gradients are calculated with harder PAW data than usual, which can change the gradients at elements other than Bi by about a tenth.", "Spin–orbit coupling is left out, which can move the gradients at and beside Bi. In our tests it moved some heavy elements' by next to nothing, and Bi's in Bi₂Se₃ by over half.", "The gradients are those of the magnetic state, whose order, uneven filling of the orbitals or slight distortion can give a site a gradient or an asymmetry that the structure's symmetry forbids. Where it makes a site's atoms differ, the largest is given. An NQR line leaves out the hyperfine field of that order, which would split it.", "The remaining notes are on the crystal's structure and ground state.", "The gap of an oxide of Zn, Cd, In or tetravalent Sn in r²SCAN is often half the real one.", "r²SCAN can choose the wrong magnetic order, or give one to a crystal that really has none."], "caution": "Some of these results are doubtful; see the notes after them.", "values": {"sites": {"Ca1": {"Vzz_1e21_V_per_m2": 3.1, "asymmetry": 0.37, "isotope": "43Ca", "quadrupole_coupling_size_MHz": 3.06, "highest_NQR_line_MHz": 0.647}, "Ca2": {"Vzz_1e21_V_per_m2": 2.99, "asymmetry": 0.26, "isotope": "43Ca", "quadrupole_coupling_size_MHz": 2.95, "highest_NQR_line_MHz": 0.628}, "Bi": {"Vzz_1e21_V_per_m2": -18.7, "asymmetry": 0.09, "Vzz_axis": "at 13° to its shortest bond (to O)", "isotope": "209Bi", "quadrupole_coupling_size_MHz": 191, "highest_NQR_line_MHz": 31.8}, "Zn": {"Vzz_1e21_V_per_m2": -3.18, "asymmetry": 0.61, "isotope": "67Zn", "quadrupole_coupling_size_MHz": 9.39, "highest_NQR_line_MHz": 2.65}, "O1": {"Vzz_1e21_V_per_m2": 5.72, "asymmetry": 0.83, "isotope": "17O", "quadrupole_coupling_size_MHz": 3.54, "highest_NQR_line_MHz": 0.962}, "O2": {"Vzz_1e21_V_per_m2": -5.79, "asymmetry": 0.39, "isotope": "17O", "quadrupole_coupling_size_MHz": 3.58, "highest_NQR_line_MHz": 1.05}, "O3": {"Vzz_1e21_V_per_m2": -7.13, "asymmetry": 0.27, "isotope": "17O", "quadrupole_coupling_size_MHz": 4.41, "highest_NQR_line_MHz": 1.3}, "O4": {"Vzz_1e21_V_per_m2": 8.18, "asymmetry": 0.76, "isotope": "17O", "quadrupole_coupling_size_MHz": 5.06, "highest_NQR_line_MHz": 1.39}, "O5": {"Vzz_1e21_V_per_m2": 4.54, "asymmetry": 0.15, "isotope": "17O", "quadrupole_coupling_size_MHz": 2.81, "highest_NQR_line_MHz": 0.839}}}, "structure": {"cell": {"a": 3.333, "b": 13.504, "c": 11.01}, "sites": [["Ca", "4a", 0, 0.1179, 0], ["Ca", "4a", 0, 0.1185, 0.4881], ["Bi", "4a", 0, 0.2397, 0.7281], ["Zn", "4a", 0, 0.4921, 0.2563], ["O", "4a", 0, 0.0771, 0.7059], ["O", "4a", 0, 0.2687, 0.3737], ["O", "4a", 0, 0.2795, 0.0887], ["O", "4a", 0, 0.3896, 0.6536], ["O", "4a", 0, 0.4911, 0.9326]], "relaxed_in": "r²SCAN", "starting_structure": "a calculated one from the Alexandria database"}, "ground_state": {"method": "r²SCAN", "program": "dft", "energy_above_hull_meV_per_atom": 106, "magnetic_order": "antiferromagnetic"}, "notes_on_the_results": {"notes": ["Among the atoms of Bi, Vzz lies along 2 different directions.", "By Löwdin's projections, Bi's p orbital along the axis of Vzz holds 0.58 electrons, and the two across it 0.57 each on average. These counts move charge from anions to cations, so they compare only between sites with like neighbours, and to about 0.03 electron. In our tests an imbalance of under 0.2 electron followed the gradient poorly.", "Where the asymmetry is near 1, Vzz's sign and axis say little.", "The remaining notes are on the crystal's structure and ground state.", "The ground state's band edges weren't searched for again with spin–orbit coupling, so its gap with that may be too wide.", "By the formula's charges, its Bi has a partly filled s shell, so in the real crystal those ions may split into two valences, and have no moments. In our tests the lowest forms of BaBiO₃, SrBiO₃ and BiO₂ had two Bi sites and no moments."]}, "run_times": {"this_property": ["r²SCAN single point with electric field gradients (36 atoms, 216 k-points, spin-polarised, 800 eV cutoff): 5.3 min on 16 vCPUs (AMD EPYC).", "r²SCAN single point (36 atoms, 216 k-points, spin-polarised): 3.4 min on 16 vCPUs (AMD EPYC).", "Together these used 2.3 vCPU-hours."]}}